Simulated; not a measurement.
{"formula": "CeMgGa", "space_group": "P-62m", "property": "a calculation that gave no result", "of": {"calculation": "harmonic phonons", "settings": {"functional": "r2SCAN", "listed": true, "wide": true}}, "method": {"name": "harmonic phonons, for the crystal as relaxed in r²SCAN", "program": "dft"}, "notes": ["The remaining notes are on the crystal's structure and ground state.", "r²SCAN leaves the 4f electron of trivalent Ce at the Fermi level, which can make an insulator a metal. A partly filled 4f shell has several states in r²SCAN, and a calculation can end in one that is up to 0.1 eV per atom above the lowest.", "r²SCAN can give a metal moments that are too large, or that the real one lacks, and can choose the wrong order."], "caution": "Some of these results are doubtful; see the notes after them.", "structure": {"cell": {"a": 7.489, "c": 4.587}, "sites": [["Ce", "3f", 0.4235, 0, 0], ["Mg", "3g", 0.7583, 0, 0.5], ["Ga", "1a", 0, 0, 0], ["Ga", "2d", "1/3", "2/3", 0.5]], "relaxed_in": "r²SCAN", "starting_structure": "a measured one from the Crystallography Open Database"}, "ground_state": {"method": "r²SCAN", "program": "dft", "energy_above_hull_meV_per_atom": 0, "magnetic_order": "antiferromagnetic", "kind_of_order_is_decided_in_this_method": false}, "notes_on_the_results": {"notes": ["The spectrum isn't settled, since shifts of the atoms by about 0.003 Å changed the energy or the moments by more than harmonic forces allow.", "The remaining notes are on the crystal's structure and ground state.", "The magnetic order is undecided, since the states that were compared may fill their orbitals differently."]}, "run_times": {"this_calculation": ["r²SCAN single point (18 atoms, 288 k-points, spin-polarised): 9.0 min on 16 vCPUs (Intel Xeon).", "r²SCAN single point, 8 runs (18 atoms, 288 k-points, spin-polarised): 87 min to 3.3 h each on 32 vCPUs (Intel Xeon), summing to 17 h.", "r²SCAN single point, with its SCF unconverged, 16 runs (18 atoms, 288 k-points, spin-polarised): 12 to 79 min each on 16 vCPUs, summing to 11 h.", "Together these used 738 vCPU-hours."]}}